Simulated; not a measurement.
{"property": "binding of a point defect to a dislocation", "host": "ZnO", "host_structure": "wurtzite", "dislocation": "threading screw (c-type) dislocation", "burgers_vector": "[0001], 5.21 Å long", "line": "[0001]", "form": "a bonding from a further search", "defect": "O vacancy", "series": ["Substitutes for O, and its vacancy, at the threading screw (c-type) dislocation in ZnO, by defect", "O vacancy at the dislocations of ZnO, by dislocation"], "definition": "The defect's energy in the perfect crystal less that at its best place found at the core, each over the same cell without it, so that a positive value means attraction. The defect is defined by the atoms added and removed, and may take any shape. The main value has the Fermi level at the middle of each method's own gap, and on each side the charge that HSE06 makes stable there, among those found. The cores' own bands keep their filling.", "cell": "A periodic cell of 672 atoms, 10.4 Å long along the line, has two straight dislocations of opposite sign. Each lies 19 Å from the nearest other, and the cell was strained to cancel its mean stress, except along the line. One dislocation takes the defect.", "method": "Plane-wave PAW DFT in our DFT code, at 0 K, with no vibrations or spin–orbit coupling. Every run has a cutoff of 330 eV (the middle of its fade, and below the program's default for many elements) and Gaussian smearing of 0.01 eV. r²SCAN relaxed the structures, at its own lattice. The values in HSE06 and a dielectric-dependent r²SCAN hybrid (23.0% exact exchange, which is 1/ε∞ in r²SCAN) are single points on those. Each supercell's energy follows our DFT code's search for lower electronic states, magnetic ones included. The reference is a perfect supercell of 672 atoms with the same length along the line. Forces are under 0.02 eV/Å, at the k-point (¼, ¼, ¼). Charged cells have Kumagai and Oba's correction, with r²SCAN's static permittivity (a mean of 9.1), and the two cells are aligned by the potential at the atoms farthest from the cores. A charge counts only where our own test finds its carriers bound to the defect, and not spread through the cell or along a core. A carrier that only a hybrid's own relaxation would trap is missed.", "search": "At the core the learned potential PET-MAD made 62 relaxations, from unlike sites and from random leaps. At each charge of the main search another learned potential relaxed 42 starts. In 76 more in all, a neighbour had filled the vacancy. DFT relaxed 19 structures: the lowest of those and some sites picked for their strain or bonding, and at other charges its own lowest and some with a bond opened. The perfect crystal was searched likewise, with 7 in DFT.", "known_errors": "This kind of calculation missed its small check against measurements. In Si, r²SCAN binds neutral O 44% and neutral B 90% more strongly than measured, and neutral Au 53% more weakly, though measurements average over sites. A weaker check of sites, mostly against images of nitride alloys, passed with 9 of 10: in eight cases in GaN, AlN and diamond (four from one experiment) r²SCAN puts the solute on the observed side of the core, as its size alone would, and in GaN it picks the dislocation that gathers more Al, but not the one that gathers more Mg. Binding energies in other hosts, and the charge levels, are unchecked. In 15 repeats, a cell with 1.8 times the atoms changed r²SCAN's binding by 0.025 eV (3%) on average, and by up to 0.08 eV (20%) for a charged dopant in GaAs. In 5, a longer line changed it by 0.016 eV (1%) on average. In 29 random cases, two searches from different seeds, one twice as wide and neither with exchanges of atoms, gave main values within 0.05 eV in 25. For a vacancy and an interstitial in SiC they differed by 0.6 and 0.7 eV (19 and 66%). In 6 cases the energy at some charge differed by over 0.1 eV, so the other charges and the levels are less sure. On 67 bindings in 14 semiconductors, r²SCAN in VASP differed by 0.024 eV (2%) on average, and at most by 0.18 eV (43%), for Cu in InP. That leaves out five in which VASP ended in another spin state, and those in which it gave no value. In 58 tests of r²SCAN, PBEsol and RPBE on small cells, these settings gave forces within 0.5% of those at 600 eV with the default cores.", "charge": {"at_the_core": 2, "in_the_perfect_crystal": 2}, "binding_energy_eV": {"r²SCAN": 2.62, "HSE06": 2.64, "dielectric-dependent r²SCAN hybrid": 2.52}, "agreement": "All find attraction. They span 0.12 eV, or 5% of their mean size.", "by_charge": {"+2": {"r²SCAN at the core": "2 O + 2 Zn at 1.93–2.07 Å from the defect's middle, 0.0 μB", "r²SCAN in the perfect crystal": "4 Zn at 2.40–2.48 Å from the defect's middle, 0.0 μB", "binding_eV": {"r²SCAN": 2.62, "HSE06": 2.64}}, "+1": {"r²SCAN at the core": "2 Zn + 2 O at 1.87–2.16 Å from the defect's middle, 1.0 μB", "r²SCAN in the perfect crystal": "4 Zn at 2.03–2.06 Å from the defect's middle, 1.0 μB", "binding_eV": {"r²SCAN": 2.43}}, "0": {"r²SCAN at the core": "3 Zn at 1.72–2.03 Å from the defect's middle, 0.0 μB", "r²SCAN in the perfect crystal": "4 Zn at 1.73 Å from the defect's middle, 0.0 μB", "binding_eV": {"r²SCAN": 1.59, "HSE06": 1.69}}, "−2": {"r²SCAN at the core": "leaves electrons in a band", "r²SCAN in the perfect crystal": "leaves electrons in a band"}}, "charge_levels": {"about": "Transitions between the charges that count, in eV above the perfect crystal's valence edge, so with no shallow, hydrogen-like ones. HSE06 has only the charges that r²SCAN makes stable in or near its gap, at the core or in the crystal. The core's are given only within the window in which the clean core stays neutral, as judged by the clean array's bands and by opening or forming a bond to trap two carriers, with like trials of one. Here it's narrowed by a deeper trap, which separate runs found by relaxing a guest's charged form without the guest.", "r²SCAN": {"crystal's_gap": 1.26, "in_the_perfect_crystal": {"+2/0": 0.7}, "window": [0.1, 1.17], "at_the_core": "none found", "binding_eV_with_the_Fermi_level_at_the_window's_ends": [2.62, 1.68]}, "HSE06": {"crystal's_gap": 2.54, "in_the_perfect_crystal": {"+2/0": 1.62}, "window": [0.81, 2.42], "at_the_core": {"+2/0": 2.1}, "binding_eV_with_the_Fermi_level_at_the_window's_ends": [2.64, 1.69]}}, "by_place": {"about": "r²SCAN's binding at each unlike place that it relaxed, with the charge 0 there and in the perfect crystal. It leaves out 2 where the defect didn't hold that charge or the other dislocation changed, which may be lower.", "columns": ["x from the core's middle (Å)", "y", "the clean site's volume (% over the crystal's)", "nearest atoms", "binding (eV)"], "rows": [[0.0, -1.1, -3.3, "3 Zn at 1.72–2.03 Å from the defect's middle", 1.59], [0.0, -1.0, -3.3, "2 Zn + 1 O at 1.68–2.08 Å from the defect's middle", 1.53], [1.4, 1.9, 17.6, "3 Zn at 1.72–1.88 Å from the defect's middle", 0.57], [-8.1, 9.3, 0.0, "4 Zn at 1.72–1.76 Å from the defect's middle", -0.01, "between the dislocations"]]}, "structures_in_r²SCAN": {"about": "Of the main states. Atoms are given in Å from the middle of the defect, with z along the line, and at the core y normal to {1-100}. The crystal's nearest neighbours are 1.97 Å apart.", "clean_core": {"period_ang": 10.42, "in_10.42_ang_of_line": {"rings_of_3_4_5_or_7_atoms": {"4": 4}, "atoms_without_their_four_usual_neighbours": {"O bonded to 3 Zn": 2, "Zn bonded to 3 O": 2}}, "shortest_and_longest_bonds_ang": {"Zn–O": [1.87, 2.15]}, "least_and_greatest_bond_angle_deg": [79, 162]}, "at_the_core": {"ang_from_the_core's_middle": 1.0, "clean_site's_Voronoi_volume_percent_over_the_crystal's": -3.3, "clean_site's_neighbours": {"Zn": 4}, "electron's_potential_energy_at_the_clean_site_over_the_far_atoms'_eV": -0.05, "nearest_atoms": "2 O + 2 Zn at 1.93–2.07 Å from the defect's middle", "ang_off_its_site": 0.08, "host_atoms_that_moved_over_0.3_bonds": 4, "moment_added_to_the_cell_muB": 0.0, "charge_correction_eV": 0.21, "atoms": ["O 0.00 1.85 0.54", "Zn -0.28 -0.46 -1.90", "Zn -1.79 -0.83 0.51", "O 1.46 -0.73 -1.27", "Zn 1.17 -0.81 2.09", "Zn 0.16 2.29 -1.30", "O -1.07 -0.78 2.31", "Zn 3.03 0.03 -0.17", "O 1.58 -2.47 1.05", "O -1.55 -2.71 0.20", "O -3.13 0.07 -0.54", "Zn 1.51 -2.73 -0.92", "O -1.91 -1.13 -2.51", "Zn 1.71 2.83 0.74", "O 2.95 0.16 1.80", "Zn -1.49 2.81 1.47"]}, "in_the_perfect_crystal": {"nearest_atoms": "4 Zn at 2.40–2.48 Å from the defect's middle", "ang_off_its_site": 0.0, "host_atoms_that_moved_over_0.3_bonds": 0, "moment_added_to_the_cell_muB": 0.0, "charge_correction_eV": 0.22, "atoms": ["Zn 0.00 0.00 -2.40", "Zn 2.01 1.16 0.85", "Zn -2.01 1.16 0.85", "Zn 0.00 -2.32 0.85", "O 1.64 0.94 -2.54", "O -1.64 0.94 -2.54", "O 0.00 -1.89 -2.54", "O 1.61 2.82 0.05", "O -1.61 2.82 0.05", "O 3.25 -0.01 0.05", "O -3.25 -0.01 0.05", "O 1.64 -2.81 0.05", "O -1.64 -2.81 0.05", "O 1.62 0.93 2.70", "O -1.62 0.93 2.70", "O 0.00 -1.87 2.70", "Zn 0.00 0.00 3.33"]}}, "run_times": ["r²SCAN relaxation of the host alone in the dipole's cell, with a search for lower electronic states, in our DFT code (672 atoms): 1,068 s on 32 vCPUs (AMD EPYC).", "a search of a defect's sites and shapes, with the learned potential PET-MAD, 2 runs (672 atoms): 256 to 449 s each on 16 vCPUs (AMD EPYC).", "r²SCAN relaxation of the defect in the dipole's cell, with a search for lower electronic states, in our DFT code, 19 runs (671 atoms): 38 to 106 s each on one H100.", "relaxations with a learned potential, and not DFT, 13 runs (671 atoms): 5 to 27 s each on one shared H100.", "HSE06 single point of the defect in the dipole's cell, with a search for lower electronic states, in our DFT code, 3 runs (671 atoms): 82 to 88 s each on one H100.", "HSE06 single point of the host alone in the dipole's cell, with a search for lower electronic states, in our DFT code (672 atoms): 81 s on one H200.", "r²SCAN relaxation of carriers that the clean core traps, in the dipole's cell, with a search for lower electronic states, in our DFT code, 2 runs (672 atoms): 901 to 4,729 s each on 32 vCPUs (AMD EPYC).", "r²SCAN relaxation of carriers that the clean core traps, in the dipole's cell, with a search for lower electronic states, in our DFT code, 7 runs (672 atoms): 38 to 135 s each on one H100.", "r²SCAN relaxation of the host after the guest has left, in the dipole's cell, with a search for lower electronic states, in our DFT code (672 atoms): 42 s on one H100.", "HSE06 single point of carriers that the clean core traps, in the dipole's cell, with a search for lower electronic states, in our DFT code (672 atoms): 85 s on one H100.", "dielectric-dependent r²SCAN hybrid single point of the defect in the dipole's cell, with a search for lower electronic states, in our DFT code (671 atoms): 111 s on one H100.", "dielectric-dependent r²SCAN hybrid single point of the host alone in the dipole's cell, with a search for lower electronic states, in our DFT code (672 atoms): 113 s on one H100.", "r²SCAN relaxation of the host alone in the perfect supercell, with a search for lower electronic states, in our DFT code (672 atoms): 620 s on 32 vCPUs (AMD EPYC).", "r²SCAN relaxation of the defect in the perfect supercell, with a search for lower electronic states, in our DFT code, 7 runs (671 atoms): 40 to 117 s each on one H100.", "HSE06 single point of the defect in the perfect supercell, with a search for lower electronic states, in our DFT code, 2 runs (671 atoms): 83 to 84 s each on one H100.", "HSE06 single point of the host alone in the perfect supercell, with a search for lower electronic states, in our DFT code (672 atoms): 86 s on one H200.", "dielectric-dependent r²SCAN hybrid single point of the defect in the perfect supercell, with a search for lower electronic states, in our DFT code (671 atoms): 110 s on one H100.", "dielectric-dependent r²SCAN hybrid single point of the host alone in the perfect supercell, with a search for lower electronic states, in our DFT code (672 atoms): 106 s on one H200."]}